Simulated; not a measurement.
{"formula": "LiTaO3", "space_group": "R3c", "property": "the gap's shift by zero-point motion and by warming, and its slope", "method": {"name": "the gap with temperature, starting from the crystal as relaxed in r²SCAN", "program": "VASP 6.6.1; our DFT code; the learned potential PET-OMAD; the learned potential PET-MAD", "settings": {"functional": "r2SCAN"}, "run_in": "r²SCAN", "by_quantity": ["band gap: r²SCAN's gap plus its shift to 300 K, by r²SCAN's harmonic phonons, and in part a learned potential's expansion of a structure that it relaxed and DFT didn't", "slope of the gap with temperature, zero-point shift of the gap: r²SCAN's harmonic phonons, and in part a learned potential's expansion of a structure that it relaxed and DFT didn't"], "in_general": "Second-order perturbation theory (Allen, Heine and Cardona, non-adiabatic) shifts the ground state's band edges by PBEsol's or r²SCAN's harmonic phonons, corrected for long polar waves. Thermal expansion comes from a learned potential, which relaxes the crystal itself, and its effect from the ground state's method. Anharmonicity, spin–orbit coupling and excitons are omitted. PBE's zero-point shifts mostly lie within 25% of measured ones (Miglio and others, 2020), and slopes are usually too gentle. A run that names no functional takes r²SCAN where the tool allows that for the crystal, and otherwise PBEsol. In our tests on 15 crystals, r²SCAN's zero-point shifts were 40% over measured ones at the median. PBEsol's shifts are ABINIT's or Quantum ESPRESSO 7.5's, with our own pseudopotentials. r²SCAN's are VASP's, from displaced supercells. Our scripts join the sums and work out α, the expansion, supercells' force constants and, outside ABINIT, the longest waves."}, "structure": {"cell": {"a": 5.136, "c": 13.8}, "sites": [["Li", "6a", 0, 0, 0], ["Ta", "6a", 0, 0, 0.2168], ["O", "18b", 0.0471, 0.3437, 0.2856]], "relaxed_in": "r²SCAN", "starting_structure": "a measured one from the Crystallography Open Database"}, "values": {"zero-point_shift_of_the_gap_with_r²SCAN's_phonons_in_meV": -626, "shift_of_the_gap_at_300_K_from_the_static_crystal's_with_r²SCAN's_phonons_in_meV": -779, "change_of_the_gap_with_temperature_near_300_K_with_r²SCAN's_phonons_in_meV/K": -0.915, "change_of_the_gap_with_temperature_near_300_K_at_a_fixed_lattice_with_r²SCAN's_phonons_in_meV/K": -0.805, "zero-point_shift_of_the_gap_at_a_fixed_lattice_with_r²SCAN's_phonons_in_meV": -592, "shift_of_the_gap_at_300_K_at_a_fixed_lattice_with_r²SCAN's_phonons_in_meV": -729, "band_gap_at_300_K_with_r²SCAN's_phonons_in_eV": 3.58, "Fröhlich_coupling_α_of_the_more_strongly_coupled_carrier_with_r²SCAN's_phonons": 4.3}, "notes_on_the_results": {"notes": ["The gap with temperature, by the non-adiabatic theory of Allen, Heine and Cardona in VASP, with r²SCAN's electrons and harmonic phonons in the ground state's own cell. Between the ground state's band edges this calculation has a gap of 4.28 eV.", "At a fixed lattice, zero-point motion moves the valence edge (at a point near k = (0.01, 0.03, 0.47)) by +330 meV and the conduction edge (at Γ) by −262, and so the gap by −592. At 300 K these are +417, −312 and −729 meV.", "For comparison, the long-range field of polar phonons alone would bind a hole by 362 meV (α = 4.3, with ⟨√m⟩² = 3.1 electron masses), and an electron by 246 meV (α = 3, with ⟨√m⟩² = 1.4 electron masses). That is Fröhlich's αħω, with ε∞ = 4.6, ε₀ = 35.7 and a mean polar phonon of 83 meV. The Born charges and ε∞ are by perturbation theory in our DFT code, with r²SCAN.", "The phonons' mean energy is 47 meV. The atoms' root mean square displacements along one axis at 0 and 300 K are, in pm: Li 8.8 and 11.7; O 5.4 and 7.5; Ta 2.7 and 5.4.", "The thermal expansion is by the quasi-harmonic approximation to first order, in the learned potential PET-OMAD, on a structure that the potential relaxed and DFT didn't. Put on the ground state's own cell, it changes the volume by +1.17% at 0 K and +1.73% at 300 K, by which temperature it has changed a by +0.98% and c by −0.23%. In r²SCAN that moves the gap by −34 and −50 meV, with a slope of −0.109 meV/K near 300 K. A second learned potential, PET-MAD, gives its own expansion, likewise of a structure that it relaxed, by which the gap in r²SCAN moves by −33 and −50 meV, with a slope of −0.109 meV/K. Such potentials' expansions are typically 10 to 20% off measurement, and they often err on which axis expands more.", "In all, the gap lies −626 meV from the static crystal's at 0 K, and −779 meV at 300 K. Near 300 K it changes by −0.915 meV/K: −0.805 by vibrations and −0.109 by expansion. With r²SCAN's static gap of 4.36 eV, that leaves 3.58 eV at 300 K.", "The phonons were calculated in one supercell, of 80 atoms and with one wave vector for its electrons, and interpolated to a mesh of 14×14×14, with a correction for longer polar waves. Halving that mesh moves the shifts at 0 and 300 K by 11 and 8 meV, and the slope by 0.00 meV/K. The sum's broadening, of 20 meV, makes the polar phonons' part of the slope a tenth or two too steep. The interpolation has the atoms' dipoles but not their quadrupoles, which overstates the piezoelectric coupling to sound, and can steepen the gap's fall by a few hundredths of a meV/K. Spin–orbit coupling is left out, which with Ta can change an edge and its shift."], "on_the_method": {"caveats": ["A second learned potential, PET-MAD, gives its own expansion, likewise of a structure that it relaxed, by which the gap in r²SCAN moves by −33 and −50 meV, with a slope of −0.109 meV/K. Such potentials' expansions are typically 10 to 20% off measurement, and they often err on which axis expands more."]}}, "run_times": {"this_calculation": ["Our DFT code, r²SCAN single point, 8 runs (10 atoms): from 4 s (108 k-points) to 6 s (432 k-points) on 4 vCPUs (AMD EPYC), summing to 46 s.", "Our DFT code, r²SCAN DFPT permittivity and Born charges with their ground state (10 atoms, 108 k-points, further k-points of its own for the field's response): 15 s on 4 vCPUs (AMD EPYC 7R43).", "The learned potential PET-OMAD, relaxation, and quasi-harmonic phonons in supercells (10-atom unit cell): 58 s on 4 vCPUs (AMD EPYC).", "Our DFT code, r²SCAN single point with band energies, 14 runs (10 atoms, 108 k-points): from 4 s (bands at 1 k-point) to 12 s (bands at 23 k-points) on 4 vCPUs (AMD EPYC), summing to 76 s.", "The learned potential PET-MAD, relaxation, and quasi-harmonic phonons in supercells (10-atom unit cell): 84 s on 4 vCPUs (AMD EPYC)."]}}